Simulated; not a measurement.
{"formula": "AgBr", "space_group": "Fm-3m", "property": "the optical frequencies, with the atoms that move in each", "method": {"name": "lattice dynamics at Γ, starting from the crystal as relaxed in r²SCAN+D3", "program": "our DFT code", "run_in": "r²SCAN+D3", "as_run": ["Our DFT code calculated the vibrations at Γ by perturbation theory in r²SCAN+D3, for the relaxed crystal."], "in_general": "The harmonic frequencies at the zone centre of the primitive cell are calculated in the ground state's own method and magnetic order, for a metal or an insulator. They leave out the longitudinal shift, anharmonicity and the rest of the zone, so they can't show that a crystal is stable. Against 15 or more crystals' measurements, r²SCAN's and HSE06's highest frequency was typically 2 or 3% off, more if soft. Our DFT code gives the force constants, or VASP the forces on displaced atoms, from which our own scripts take them. The scripts impose the crystal's symmetry and the acoustic sum rule, and find the modes."}, "notes": ["Our DFT code calculated the vibrations at Γ by perturbation theory in r²SCAN+D3, for the relaxed crystal."], "values": {"lowest_optical_vibration_at_Γ_in_cm⁻¹": 90, "highest_vibration_at_Γ_without_the_longitudinal_shift_in_cm⁻¹": 90}, "structure": {"cell": {"a": 5.74}, "sites": [["Ag", "4a", 0, 0, 0], ["Br", "4b", 0.5, 0.5, 0.5]], "relaxed_in": "r²SCAN+D3", "starting_structure": "a measured one from the Crystallography Open Database"}, "notes_on_the_results": {"notes": ["Optical vibrations at Γ in cm⁻¹: 90 (×3). Its kinetic energy is 57% Br and 43% Ag. In a polar crystal these are the transverse frequencies.", "Each element's frequency in cm⁻¹, if one of its atoms moved in every primitive cell, all in step, with the other atoms held, as a root mean square over sites and directions: Ag 59 and Br 68. The root mean square of all the frequencies at Γ, with the three acoustic ones as zero, is 64 cm⁻¹."]}, "run_times": {"this_calculation": ["Our DFT code, r²SCAN+D3 DFPT Γ-point phonons with their ground state (2 atoms, 6×6×6 k-mesh): 7 s on 4 vCPUs (Intel Xeon)."]}}